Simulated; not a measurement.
{"formula": "SrSnO3", "space_group": "Cmcm", "property": "point defect", "of": {"defect": "interstitial Sn"}, "method": {"name": "r²SCAN supercell at one k-point, searched from several starting structures in PBEsol, relaxed in VASP, given its energies by single points in our DFT code, corrected for its size, and set against HSE06's band edges", "program": "VASP 6.6.1 for the supercells' structures, with our DFT code for their energies, our DFT code for the band edges and the permittivity, and pydefect 0.10.1 for the correction", "known_error": "This sort of defect wasn't checked systematically, but donors' levels deeper than 0.1 eV were 0.4 eV from measured ones on average, and anion vacancies' 0.6 eV; formation energies were 0.5 eV off for Schottky and Frenkel pairs, nearly all in halides, and a like calculation of neutral oxygen vacancies was 0.8 eV off. All those tests but the oxygen vacancies' had VASP's energies for the supercells, and not our DFT code's. The cells weren't relaxed again in our DFT code, which would usually change the energies only slightly. A capture's relaxation and emission peak are more sensitive to that."}, "notes": ["Charges from +4 to 0 were calculated, in a supercell of 50 atoms whose images lie 9.5 Å apart. There, at one mean-value k-point, away from Γ, VASP relaxed 19 defect structures with PBEsol, and then, with r²SCAN, the best at each charge that the defect held. A relaxation stops, often at its first step in the second functional, once it is predicted to gain under 4 meV more in the first or 8 meV in the second, and that gain is counted. One that runs out of steps may have up to 50 meV left. The size correction (after Kumagai and Oba) uses a static permittivity of 11.0 to 13.3 by axis.", "The remaining notes are on the crystal's structure and ground state.", "The gap in r²SCAN is typically 20 to 30% too narrow, by our tests."], "caution": "Some of these results are doubtful; see the notes after them.", "structure": {"cell": {"a": 3.187, "b": 10.78, "c": 7.706}, "sites": [["Sr", "4c", 0, 0.2562, 0.25], ["Sn", "4a", 0, 0, 0], ["O", "4c", 0, 0.9337, 0.25], ["O", "8f", 0, 0.3748, 0.5489]], "relaxed_in": "r²SCAN", "starting_structure": "a calculated one from the Alexandria database"}, "values": {"host_band_gap_eV": 4.13, "stable_charges": [4, 2, 0], "further_charges_may_be_stable": true, "transition_levels": [{"charges": "+4/+2", "above_valence_band_eV": 1.89, "below_conduction_band_eV": 2.24}, {"charges": "+2/0", "above_valence_band_eV": 3.92, "below_conduction_band_eV": 0.2}], "formation_energy_with_fermi_level_at_valence_band_top_eV": {"+4": -4.27, "+3": -1.93, "+2": -0.49, "0": 7.36}, "formation_energy_with_fermi_level_in_mid_gap_eV": 3.63, "growth_for_these_energies": {"favours_the_defect": "most", "chemical_potentials_from_elements_at_0_K_eV": {"Sn": 0.0}, "in_equilibrium_with": ["the phases into which the crystal would decompose, in its place", "elemental Sn"]}, "opposite_growth": {"chemical_potentials_from_elements_at_0_K_eV": {"Sn": -3.55}, "in_equilibrium_with": ["the phases into which the crystal would decompose, in its place", "O₂ gas at 1000 K and 1 bar", "solid Sr₃Sn₂O₇ from the Materials Project", "solid Sr₂Sn₃O₈ (structure by analogy)"], "adds_to_formation_energy_eV": 3.55}, "capture_of_a_carrier": {"charge_before": 3, "captures": "hole", "zero_phonon_line_eV": 2.34, "relaxation_energy_eV": 1.9, "mean_phonon_energy_meV": null, "huang_rhys_factor": null, "classical_barrier_to_nonradiative_capture_eV": null, "emission_peak_if_radiative_eV": null, "emission_width_at_300_K_eV": null}}, "ground_state": {"method": "r²SCAN", "program": "our DFT code", "energy_above_hull_meV_per_atom": 68, "magnetic_order": "none"}, "notes_on_the_results": {"notes": ["Aligned by the mean electrostatic potential, HSE06's valence-band top lies 0.84 eV below r²SCAN's, and its conduction-band bottom 0.14 eV above r²SCAN's, whose gap is 3.15 eV with the supercell's settings. These values leave out spin–orbit coupling, which hardly changes the ground state's gap. Unless it is said below, a deep level stays put while those edges move, so its depth changes by that edge's shift.", "The formation energies and levels are from single points in our DFT code with r²SCAN, at the same k-point, on the structures that VASP relaxed: the perfect cell's and the defect's at charges of +4, +3, +2, +1 and 0. The elements' energies are our DFT code's too, as the chemical potentials are. The structures, the spins, the orbitals that decide which states count and the relaxation that follows a capture are VASP's. So are r²SCAN's own gap and band edges above, and the energy by which the perfect crystal traps a carrier, which therefore compares only roughly with the energies here.", "The level (+4/+2) takes more than one electron at once (negative U), and there the charge +3 lies 0.45 eV higher. The level (+2/0) takes more than one electron at once, but there the charge +1 lies 0.07 eV higher by a hydrogen-like estimate, so near that a negative U isn't shown.", "At a charge of +2, it has 5 O at 1.98 to 2.18 Å. At a charge of +4, it has 6 O at 1.93 to 2.23 Å. At a charge of 0, it has 5 O at 2.04 to 2.29 Å.", "These energies put the crystal 29 meV per atom above its competing phases of other formulas, which is within the functional's error, so it is taken as level with them, which narrows the chemical potentials' range or fixes them.", "At a charge of +3 the defect can capture a hole from the valence-band top, which frees 2.34 eV. The atoms then move, and give 1.90 eV to phonons, so the emission peaks at 0.43 eV. Of that relaxation, 0.40 eV is the correction for the cell's size, mostly for the ions' polarisation beyond it. The motion and its forces are only those within the cell. By the forces that set off that motion, the phonons' mean energy is 38 meV, and so the Huang–Rhys factor is 50. That makes the band 0.63 eV wide at half its height in the cold, and 0.80 eV at 300 K. The two states' parabolas cross 0.02 eV up, which is the classical barrier to capture without light. Any error in HSE06's gap passes into these energies. This capture is at the level (+4/+3), 2.34 eV above the valence-band top and 1.79 eV below the conduction-band bottom. That isn't among the levels above, since the state at a charge of +3 misses being stable by 0.45 eV where it comes nearest. In that state, with one unpaired electron and 79% of the atoms' spin on one Sn and four O, it has 5 O at 1.95 to 2.20 Å. The atoms' path between the two charges isn't known, so the phonons' energy, the Huang–Rhys factor and the barrier can't be trusted. By these energies so much of what the capture frees goes to phonons that it would hardly give light, so its peak and width are only for information. The hole is taken from its band's edge, though by this method it first traps itself in this crystal, by 0.78 eV, which would lower the zero-phonon line by as much. In our tests in GaN, this method's emission peaks were 0.15 to 0.9 eV too low.", "No run was made at a negative charge, since the search stops where PBEsol shows no level of the defect's own for more electrons, so such a state isn't ruled out.", "O₂ is taken as no richer than at 1000 K and 1 bar, and all else is at 0 K. With the Fermi level less than 1.07 eV above the valence-band top its energy is below zero, so it would form until it had pushed the Fermi level back.", "The size correction reaches 5.0 eV, so the energy at a charge of +4, +3 and +2 is less sure. Each charge's spin was chosen at a k-point that splits degenerate levels, and in PBEsol unless another came close there, so a higher one may be the true one. Only its likeliest places were calculated, so a lower one may have been missed. Only the nearest neighbours are listed, so longer bonds may be left out. HSE06 often makes so wide a gap too narrow, by a few tenths of an eV or, in the widest, by over 2 eV, so levels may lie further from one edge or both than is given, and one just inside the true gap may be missed. The edges' error also passes into the formation energies of charged states, and of those with a shallow or localised carrier.", "The remaining notes are on the crystal's structure and ground state.", "The crystal lies 68 meV per atom above another structure of this formula, a measured one (COD 9014162) in space group Pnma."]}, "run_times": {"this_property": ["Our DFT code, r²SCAN single point (10 atoms, 80 k-points): 4 s on 4 vCPUs (AMD EPYC).", "Our DFT code, HSE06 single point with band energies (10 atoms, 48 k-points, bands at 1 k-point): 31 s on 16 vCPUs (Intel Xeon).", "Our DFT code, r²SCAN single point with band energies (10 atoms, 144 k-points, bands at 4 k-points): 9 s on 4 vCPUs (Intel Xeon).", "Our DFT code, r²SCAN DFPT Γ-point phonons, permittivity and Born charges with their ground state (10 atoms, 80 k-points, further k-points of its own for the field's response): 31 s on 16 vCPUs (Intel Xeon).", "pydefect, finite-size charge corrections, 20 runs: 1 to 2 s each on 4 vCPUs (AMD EPYC), summing to 35 s.", "Our DFT code, r²SCAN single point, 6 runs (1 k-point): from 23 s (51 atoms, charged cell) to 44 s (51 atoms, spin-polarised, charged cell) on 4 vCPUs (Intel Xeon), summing to 3.0 min.", "Its runs, timed or not, include those on the perfect crystal, and any on an element, but not those behind its hull of competing phases."]}}